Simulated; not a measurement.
{"formula": "NiVSe4", "space_group": "Cm", "property": "magnetocrystalline anisotropy and orbital moments", "method": {"name": "r²SCAN with spin–orbit coupling, in the projected form, by second variation, summed by tetrahedra", "program": "dft", "known_error": "On 20 ferromagnetic metals in our tests, given their measured structures and orders, it had the measured easy direction for 16 and the anisotropy constant within a factor of two for 10, but another order can reverse its sign. r²SCAN has no unique form for spins that can tilt. On 60 random magnets with small cells, in the DFT code but with smearing, older PAW data and coarser k-meshes, the spin–orbit part in its multicollinear form, which we trust less, differed from the projected form's by a median of 21%, and had the other sign for 6. In the projected form, second variation came within 10% of self-consistent runs for 56 of the 58 of those that had both."}, "notes": ["These values belong to the calculated collinear order, which may well not be the real one, and another order would have others.", "The anisotropy is for 0 K, and includes the dipolar energy. We haven't tested the orbital moments against measurements.", "An element's sites are numbered as they come in the structure.", "The remaining notes are on the crystal's structure and ground state.", "Without a U, r²SCAN+rVV10 can turn an insulating sulfide or selenide with moments into a metal, as r²SCAN did GaV₄S₈ in our tests, though most such metals had no gap in HSE06 either.", "r²SCAN+rVV10 can give a metal moments that are too large, or that the real one lacks, and can choose the wrong order."], "caution": "The crystal's structure or ground state is in some doubt; see the notes after the results.", "structure": {"cell": {"a": 12.825, "b": 3.441, "c": 6.088, "beta": 117.91}, "sites": [["Ni", "2a", 0, 0, 0], ["V", "2a", 0.4947, 0, 0.5156], ["Se", "2a", 0.1163, 0, 0.4455], ["Se", "2a", 0.3822, 0, 0.0459], ["Se", "2a", 0.6232, 0, 0.9681], ["Se", "2a", 0.8665, 0, 0.5528]], "relaxed_in": "r²SCAN+rVV10", "starting_structure": "a calculated one from the Alexandria database"}, "values": {"anisotropy_constant_MJ_per_m3": 0.2, "anisotropy_energy_meV_per_magnetic_atom": 0.15, "easy_axis": "[0.31 0 1]", "hard_axis": "[1 0 −0.55]", "direction_is_clear_of_the_k_point_error": true, "spin_magnetisation_T": 0.13, "orbital_moments_μB": {"spins along [0.31 0 1]": {"Ni": 0.022, "V": -0.026, "Se1": 0.002, "Se3": 0.004, "Se4": 0.002}, "spins along b": {"Ni": 0.015, "V": -0.029, "Se1": 0.006, "Se3": 0.004, "Se4": 0.007}}}, "ground_state": {"method": "r²SCAN+rVV10", "program": "dft", "energy_above_hull_meV_per_atom": 62, "magnetic_order": "ferromagnetic", "kind_of_order_is_decided_in_this_method": false}, "notes_on_the_results": {"notes": ["Spin–orbit coupling is added to the collinear state by second variation. In r²SCAN the spin moments within atomic spheres are Ni 0.36, V 1.28, Se1 −0.12, Se2 −0.06, Se3 −0.08, Se4 −0.12 μB. The magnetic atoms are taken to be those of V.", "The easiest direction is [0.31 0 1]. Spins along b cost 0.146 meV per magnetic atom more, and along [1 0 −0.55], the hardest, 0.375. The barrier between the first two is K = 0.197 MJ/m³, to within about 0.098 from the k-points and how they are summed.", "In meV per magnetic atom, the energy along b less that along [0.31 0 1] is made of +0.088 from spin–orbit coupling in second variation with smearing, +0.063 from removing the smearing and −0.005 from the dipolar fields between the atoms (without a sample's shape). Half the change in each element's spin–orbit energy is Ni −0.037, V +0.040, Se +0.075. That splits what two elements cause together equally between them, and would add up to the first part if second order were exact. The shares leave out what removing the smearing adds, so they are at best a rough guide to which element causes the anisotropy.", "Orbital moments are means over a site's atoms, projected on orthogonalised (Löwdin) atomic orbitals, in second variation, and positive where parallel to the atom's spin.", "The anisotropy field 2|K|/M would be 3.89 T and the hardness 3.91, but no field, magnetic hardness or energy product is given as a value where μ₀M is under 0.2 T.", "The dipolar part is summed over the spin density of the run without spin–orbit coupling. It leaves out each atom's field on itself, taking an atom to be all the points that lie nearest to it.", "In its projected form, r²SCAN sees the spin density only along the direction that is being tested, so a tilt of the spins away from that direction has no exchange field.", "By the DFT code's own check, second variation's spin–orbit part may be off even in sign, through terms of higher order in the coupling or too coarse a k-mesh.", "The finest k-mesh has 10,368 points. The directions' energies are summed on it by tetrahedra, which have no smearing but converge more slowly with the k-mesh. The density, the spin and orbital moments and the elements' shares have a Gaussian smearing of 0.1 eV. The PAW data and the cutoff, of 528 eV, are the defaults of the DFT code.", "The remaining notes are on the crystal's structure and ground state.", "The crystal's relaxation moved far from the starting structure.", "The magnetic order is undecided, since the lowest states are too close to rank with confidence."]}, "run_times": {"this_property": ["r²SCAN single point (6 atoms, 384 k-points, spin-polarised): 87 s on 4 vCPUs (Intel Xeon).", "NumPy and SciPy, dipolar sum over the spin density: 5 s on 4 vCPUs (Intel Xeon).", "r²SCAN single point with force-theorem magnetic anisotropy, continued from the converged state, 3 runs (6 atoms, 384 k-points, spin-polarised): from 1.8 min to 15 min (10,368-point k-mesh for the non-self-consistent bands) on 4 vCPUs (Intel Xeon), summing to 24 min.", "Together these used 1.7 vCPU-hours."]}}